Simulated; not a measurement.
{"formula": "Sr2Zn(BO3)2", "space_group": "C2/m", "property": "band gap under pressure", "method": {"name": "r²SCAN, from cells of slightly less and more volume with the shape and atoms relaxed, at 0 K", "program": "dft", "known_error": "In our tests of r²SCAN on nine mostly stiff crystals without moments, the gap's dE/d ln V was on average 1.0 eV from the measured one and its dE/dP 7 meV per GPa, though a soft crystal's error per GPa can be many times that."}, "notes": ["The remaining notes are on the crystal's structure and ground state.", "The gap in r²SCAN is typically 20 to 30% too narrow, by our tests."], "structure": {"cell": {"a": 9.151, "b": 5.118, "c": 6.075, "beta": 117.88}, "sites": [["Sr", "4i", 0.2071, 0, 0.6866], ["Zn", "2a", 0, 0, 0], ["B", "4i", 0.4432, 0, 0.2366], ["O", "4i", 0.2772, 0, 0.1628], ["O", "8j", 0.0299, 0.2677, 0.2727]], "relaxed_in": "r²SCAN", "starting_structure": "a calculated one from the Open Quantum Materials Database"}, "values": {"gap_slope_with_pressure_meV_per_GPa": 51.2, "gap_slope_with_log_volume_eV": -5.23, "least_direct_gap_slope_with_log_volume_eV": -5.23, "hydrostatic_bulk_modulus_GPa": 102}, "ground_state": {"method": "r²SCAN", "program": "dft", "energy_above_hull_meV_per_atom": 10, "band_gap_eV": 4.63, "magnetic_order": "none"}, "notes_on_the_results": {"notes": ["With 2% less and more volume (steps of 0.02 in ln V), and the shape and atoms relaxed, the pressure changes by +2.17 and −1.91 GPa, which is a bulk modulus of 102 GPa. Each 1% of volume changes a by 0.36%, b by 0.14% and c by 0.47%, and the angles too.", "The r²SCAN gap changes by +103 meV when squeezed and by −106 meV when stretched, so dE/d ln V is −5.23 eV and dE/dP is 51.2 meV per GPa.", "The gap stays direct, so the least direct gap has nearly the same slope."]}, "run_times": {"this_property": ["r²SCAN relaxation in a fixed cell, 7 runs (11 atoms, 288 k-points): from 7 s (1 step) to 21 s (5 steps) on 16 vCPUs (AMD EPYC), summing to 91 s.", "r²SCAN single point with band energies, 3 runs (11 atoms, 72 k-points, bands at 61 k-points): 10 to 11 s each on 4 vCPUs (AMD EPYC), summing to 31 s.", "Together these used 26 vCPU-minutes."]}}